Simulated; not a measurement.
{"formula": "Hf3Rh4Zn", "space_group": "P4/mmm", "property": "optical response and colour of a metal", "method": {"name": "r²SCAN", "program": "dft", "known_error": "In our tests on 21 metals, its reflectance near 633 nm missed the measured one by 4 percentage points in the median, but by 19 to 28 in copper, TiN and AuAl₂, and in an earlier test by 38 in VN."}, "notes": ["The spectrum is that of independent particles, without local fields or spin–orbit coupling. The free electrons' damping isn't calculated, but taken as 0.1 eV. The transitions between bands are smeared by 0.1 eV, and their lifetimes, which would smooth peaks and dips, are left out.", "A reflectance is a flat surface's at normal incidence, and the colour is that of its mirror reflection in daylight. They and ε are means over polarisations. The film is free-standing and has that mean ε, and the sunlight is AM1.5G. The sphere is far smaller than the wavelength, and a value for a range is a mean over photon energy. The dip is the lowest clear local minimum from 390 to 750 nm, and its place is only rough.", "The lowest plasmon is taken as the first energy at which ε₁ rises through zero with an ε₂ under 2, or under 5 if that zero is sharp. The strongest peak of energy loss can lie far higher. Over 8 eV ε₁ often grazes zero, so the plasmon can be many eV wide, and another zero could have counted. Its energy hasn't been tested against measurement."], "structure": {"cell": {"a": 4.568, "c": 6.234}, "sites": [["Hf", "1a", 0, 0, 0], ["Hf", "1b", 0, 0, 0.5], ["Hf", "1c", 0.5, 0.5, 0], ["Rh", "4i", 0, 0.5, 0.2492], ["Zn", "1d", 0.5, 0.5, 0.5]], "relaxed_in": "r²SCAN", "starting_structure": "a calculated one from the Alexandria database"}, "values": {"unscreened_plasma_energy_of_free_electrons_eV": 4.73, "least_unscreened_plasma_energy_over_polarisations_eV": 3.13, "polarisation_of_plasmon_and_onset": "across c", "lowest_plasmon_eV": 13.01, "interband_onset_eV": null, "reflectance_percent": {"450 nm": 39, "550 nm": 37, "633 nm": 38, "650 nm": 40}, "permittivity_at_633_nm": {"ε1": 2.7, "ε2": 10}, "dip_in_reflectance": {"wavelength_nm": 530, "reflectance_percent": 37}, "interband_ε2": {"0.5 eV": 53, "0.75 eV": 35, "1 eV": 22, "1.25 eV": 19, "1.5 eV": 15, "2 eV": 10, "3 eV": 14, "5 eV": 14}, "colour_CIELAB": {"L*": 67, "a*": 2, "b*": -3, "C*": 4}, "sunlight_absorbed_by_an_opaque_piece_percent": 47, "daylight_through_a_10_nm_film_percent": 39, "width_of_hyperbolic_range_eV": 0.0, "absorption_of_a_small_sphere_in_water_um2_per_um3": {"400 to 700 nm": 13, "700 to 1350 nm": 8.1}, "mean_interband_ε2_from_800_to_2500_nm": 26}, "ground_state": {"method": "r²SCAN", "program": "dft", "energy_above_hull_meV_per_atom": 58, "magnetic_order": "none"}, "notes_on_the_results": {"notes": ["The free electrons' plasma energy is 4.73 eV (5.4 across c and 3.1 along c). The plasmon is given for light polarised across c, where the crystal conducts best. That polarisation's ε₁ first rises through zero at 1.85 eV, but with an ε₂ of 8.9 that is too damped to count as a plasmon. The lowest zero that is sharp, or has little loss, is the plasmon at 13.01 eV.", "Up to 8 eV, the mean ε₂ of the transitions between bands has a local peak of 16 at 3.5 eV. For light polarised across c, the ε₂ of the transitions between bands is already over 1 at 0.3 eV, the lowest energy that is looked at, so no onset is given. A clear window, in which it stays under 1 just above the plasmon, is looked for only where the plasmon lies under 5 eV.", "At 633 nm, depending on the polarisation, it reflects 35% across c and 44% along c, a contrast of 8 points by the unrounded values.", "Between 0.5 and 5 eV, a small sphere of it in water absorbs with its most prominent peak at 1.82 eV, where its cross-section for each volume is 17 μm² per μm³ and ε is −0.66 + 9.1i for the polarisation that absorbs most. By 5 eV that cross-section has risen further, to 35. The sphere's plasmon needs ε₁ near −3.5 and a small ε₂.", "From 5.06 eV to 5.51 eV, ε₁ is negative for one polarisation and positive for another, and that is the widest of several such stretches. But to count as hyperbolic it has to be larger in size than ε₂ in both, and no such range is 0.05 eV wide. Within that stretch it comes nearest at 5.36 eV, where ε is −2.0 + 13i across c and 1.9 + 14i along c."]}, "run_times": {"this_property": ["r²SCAN single point with independent-particle optics (8 atoms, 490 k-points, 245-point k-mesh for the optics, 156 bands, k·p interpolation between the k-points): 73 s on 4 vCPUs (AMD EPYC)."]}}